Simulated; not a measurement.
{"formula": "Sb2S6O21", "space_group": "P-1", "property": "surface energy and band edges", "of": {"face": "(0 0 1)", "termination": "O, with O at 0.20 Å and S at 1.41 Å beneath it as cut"}, "method": {"name": "r²SCAN+rVV10 on a slab, with HSE06 for the band edges that are marked so", "program": "dft", "known_error": "In our tests on ten faces, ionisation energies were on average 0.4 eV off in HSE06 and 0.8 in r²SCAN, and up to 1.1 and 1.7 too low (MgO), and seven faces' affinities 0.3 and 0.4 eV off on average, and up to 0.9 and 1.2; the surface energy is untested."}, "notes": ["Layers, chains or molecules can stay where the learned potential left them, with forces under the limit, so the outer atoms' moves are unsure.", "The cut isn't flat, but goes round some atoms.", "The cut breaks no bond between nearest neighbours.", "The slab is bare and stoichiometric. A learned potential (PET-OMat) chose its cut and starting positions, from which r²SCAN+rVV10 relaxed it, with its middle held. A reconstruction may have been missed.", "The remaining notes are on the crystal's structure and ground state.", "The gap in r²SCAN+rVV10 is typically 20 to 30% too narrow, by our tests.", "With spin–orbit coupling a gap in r²SCAN+rVV10 is usually too narrow, so it needn't be nearer the real one than the gap without."], "caution": "The crystal's structure or ground state is in some doubt; see the notes after the results.", "structure": {"cell": {"a": 6.625, "b": 9.602, "c": 12.172, "alpha": 87.78, "beta": 83.79, "gamma": 83.77}, "sites": [["Sb", "2i", 0.211, 0.4079, 0.2856], ["Sb", "2i", 0.2356, 0.0819, 0.7436], ["S", "2i", 0.0878, 0.3231, 0.9243], ["S", "2i", 0.1097, 0.7005, 0.4563], ["S", "2i", 0.2863, 0.0247, 0.2078], ["S", "2i", 0.3464, 0.4357, 0.7556], ["S", "2i", 0.4301, 0.8091, 0.9096], ["S", "2i", 0.4722, 0.7721, 0.5469], ["O", "2i", 0.0026, 0.2937, 0.4357], ["O", "2i", 0.0548, 0.3405, 0.0404], ["O", "2i", 0.0667, 0.6255, 0.1454], ["O", "2i", 0.0818, 0.8239, 0.3876], ["O", "2i", 0.0891, 0.5694, 0.4009], ["O", "2i", 0.1129, 0.9655, 0.176], ["O", "2i", 0.1753, 0.1752, 0.8983], ["O", "2i", 0.2331, 0.5619, 0.7216], ["O", "2i", 0.2485, 0.1334, 0.2879], ["O", "2i", 0.272, 0.8993, 0.8556], ["O", "2i", 0.287, 0.4109, 0.8865], ["O", "2i", 0.299, 0.311, 0.7024], ["O", "2i", 0.3269, 0.8427, 0.6272], ["O", "2i", 0.3511, 0.6753, 0.4738], ["O", "2i", 0.3797, 0.7828, 0.0238], ["O", "2i", 0.3799, 0.092, 0.0929], ["O", "2i", 0.4093, 0.1442, 0.5287], ["O", "2i", 0.4009, 0.3499, 0.4057], ["O", "2i", 0.4305, 0.562, 0.2495], ["O", "2i", 0.448, 0.9139, 0.2375], ["O", "2i", 0.4889, 0.311, 0.1562]], "relaxed_in": "r²SCAN+rVV10", "starting_structure": "a measured one from the Crystallography Open Database", "slab": {"atoms": 116, "thickness_A": 24.2, "surface_cell": {"a": 6.63, "b": 9.6, "gamma": 83.8}}}, "values": {"surface_energy_J_per_m2": 0.18, "cleavage_energy_meV_per_A2": 22.6, "ionisation_energy_eV": 9.16, "electron_affinity_eV": 4.16, "ionisation_energy_hse06_eV": 9.9, "electron_affinity_hse06_eV": 3.92, "gap_at_face_eV": 4.99, "tensile_surface_stress_averaged_over_directions_N_per_m": 0.1, "outer_atoms_move_out_from_slab_middle_A": {"O": 0.05}}, "ground_state": {"method": "r²SCAN+rVV10", "program": "dft", "energy_above_hull_meV_per_atom": 0, "magnetic_order": "none"}, "notes_on_the_results": {"notes": ["The values leave out spin–orbit coupling, which takes the crystal's gap from 4.99 to 4.83 eV, and can move both band edges.", "The remaining notes are on the crystal's structure and ground state.", "The ground state's band edges weren't searched for again with spin–orbit coupling, so its gap with that may be too wide."]}, "run_times": {"this_property": ["The learned potential PET-OMat, first guess at the structure, which DFT may not use (58 atoms): 25 s on 4 vCPUs (AMD EPYC).", "The learned potential PET-OMat, screening and relaxations of candidate slabs, 5 runs: from 10 s (at most 128 atoms) to 16 min (at most 128 atoms, 8 faces) on 16 vCPUs, summing to 48 min.", "r²SCAN+rVV10 relaxation in a fixed cell, 6 runs (cell with vacuum): from 22 s (58 atoms, 6 k-points, 8 steps) to 7.5 min (232 atoms, 3 k-points, 12 steps) on 16 vCPUs, summing to 23 min.", "r²SCAN+rVV10 single point, 12 runs: from 9 s (58 atoms, 24 k-points) to 2.2 min (174 atoms, 4 k-points, cell with vacuum) on 16 vCPUs, summing to 11 min.", "r²SCAN+rVV10 single point with band energies, 5 runs: from 6 s (58 atoms, 12 k-points, bands at 1 k-point) to 5.2 min (232 atoms, 4 k-points, bands at 11 k-points, cell with vacuum) on 16 vCPUs, summing to 8.5 min.", "HSE06 single point with band energies (58 atoms, 8 k-points, bands at 4 k-points): 53 s on 32 vCPUs (AMD EPYC).", "HSE06 single point, 3 runs (cell with vacuum): from 81 s (58 atoms, 4 k-points) to 3.1 min (174 atoms, 2 k-points) on 16 vCPUs, summing to 5.8 min.", "Together these used 26 vCPU-hours.", "These runs were for 3 cuts of its faces together."]}}